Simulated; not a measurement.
{"formula": "C8H17ClF2N3O2P", "space_group": "P-1", "property": "effective masses", "method": {"name": "r²SCAN+rVV10 without spin–orbit coupling or phonons, as the bare bands' conductivity masses, averaged over each edge's carriers at 300 K", "program": "The DFT code and BoltzTraP2 26.3.1"}, "notes": ["A carrier's mass is the harmonic mean over directions.", "The distance to the next band is the least at one k-point, among the states within 0.1 eV of the edge.", "A density-of-states mass gives the effective density of states at 300 K, and can lie under the conductivity mass where a band isn't parabolic.", "Values are capped at 50 mₑ. A heavier mass is only rough, and the interpolation's noise can make it far too light.", "Coordinates of k are in the reciprocal axes of the conventional cell.", "The remaining notes are on the crystal's structure and ground state.", "In a crystal of molecules, the gap in r²SCAN+rVV10 was typically 35 to 45% narrower than by G₀W₀ in our tests."], "structure": {"cell": {"a": 7.84, "b": 9.629, "c": 9.708, "alpha": 99.69, "beta": 106.1, "gamma": 109.92}, "sites": [["C", "2i", 0.022, 0.3474, 0.242], ["C", "2i", 0.1604, 0.5082, 0.252], ["C", "2i", 0.1847, 0.6955, 0.8608], ["C", "2i", 0.1679, 0.3016, 0.9082], ["C", "2i", 0.2566, 0.1242, 0.3921], ["C", "2i", 0.2766, 0.3158, 0.8002], ["C", "2i", 0.3757, 0.0602, 0.3173], ["C", "2i", 0.3769, 0.2051, 0.7998], ["H", "2i", 0.0911, 0.6506, 0.584], ["H", "2i", 0.0725, 0.2628, 0.1978], ["H", "2i", 0.0353, 0.179, 0.6047], ["H", "2i", 0.0607, 0.1831, 0.8794], ["H", "2i", 0.1242, 0.5965, 0.3081], ["H", "2i", 0.1499, 0.5187, 0.14], ["H", "2i", 0.0921, 0.3777, 0.9047], ["H", "2i", 0.1876, 0.6921, 0.9732], ["H", "2i", 0.2425, 0.6156, 0.8192], ["H", "2i", 0.2798, 0.8118, 0.8683], ["H", "2i", 0.3113, 0.531, 0.3134], ["H", "2i", 0.2697, 0.3318, 0.0224], ["H", "2i", 0.2687, 0.0855, 0.7559], ["H", "2i", 0.3859, 0.4344, 0.8334], ["H", "2i", 0.4567, 0.3468, 0.4331], ["H", "2i", 0.466, 0.2233, 0.7304], ["H", "2i", 0.4716, 0.2227, 0.9133], ["P", "2i", 0.2165, 0.3701, 0.5305], ["O", "2i", 0.1058, 0.0331, 0.3943], ["O", "2i", 0.3624, 0.5322, 0.6054], ["N", "2i", 0.0184, 0.332, 0.3904], ["N", "2i", 0.1407, 0.2887, 0.6484], ["N", "2i", 0.331, 0.2785, 0.4472], ["Cl", "2i", 0.3102, 0.0661, 0.1275], ["F", "2i", 0.3332, 0.9136, 0.318], ["F", "2i", 0.4316, 0.8598, 0.6124]], "relaxed_in": "r²SCAN+rVV10", "starting_structure": "a measured one from the Crystallography Open Database"}, "values": {"electron_mass_mₑ": 34, "electron_masses_by_direction_mₑ": {"at 13° from a": 20, "at 13° from the normal to the ab plane": 32, "at 18° from [110]": "over 50"}, "electron_density_of_states_mass_mₑ": 13, "effective_density_of_conduction_states_at_300_K_per_cm3": 1.1e+21, "conduction_bottom_at": "Γ", "distance_to_the_next_conduction_band_eV": 0.0, "hole_mass_mₑ": 40, "hole_masses_by_direction_mₑ": {"at 19° from [10−1]": 19, "at 6° from [101]": "over 50", "at 2° from the normal to the ac plane": "over 50"}, "hole_density_of_states_mass_mₑ": 17, "effective_density_of_valence_states_at_300_K_per_cm3": 1.7e+21, "valence_top_at": "zone-boundary point k = (0, 0.5, 0)", "distance_to_the_next_valence_band_eV": 0.0}, "ground_state": {"method": "r²SCAN+rVV10", "program": "dft", "energy_above_hull_meV_per_atom": 223, "magnetic_order": "none"}, "notes_on_the_results": {"notes": ["Electrons, whose edge lies at Γ: 20.3 mₑ at 13° from a, 31.9 at 13° from the normal to the ab plane and 110 at 18° from [110], with a harmonic mean of 33.5. Their density-of-states mass, with all bands and valleys, is 12.6 mₑ. At the edge's own wavevector, the next band lies 0.07 eV higher. Among the states within 0.1 eV of the edge, that vertical distance falls to zero.", "The valence band comes within 0.02 eV of its top at Γ too.", "Holes, whose edge lies at the zone-boundary point k = (0, 0.5, 0): 19.1 mₑ at 19° from [10−1], 51 at 6° from [101] and 400 at 2° from the normal to the ac plane, with a harmonic mean of 40.4. Their band comes within 0.02 eV of that edge at Γ, where the gap counts as direct. Their density-of-states mass, with all bands and valleys, is 16.6 mₑ. At the edge's own wavevector, the next band lies 0.08 eV lower. Among the states within 0.1 eV of the edge, that vertical distance falls to zero.", "The remaining notes are on the crystal's structure and ground state.", "Its volume ends 5% smaller than in the measured structure from which it began. The calculation leaves out thermal and zero-point expansion."], "on_the_method": {"known_error": "We have no test on crystals of molecules or on bands as narrow as its electrons' and holes', whose masses depend strongly on the functional, and whose real carriers often hop as small polarons."}}, "run_times": {"this_property": ["r²SCAN+rVV10 single point with band energies, 5 runs (68 atoms, 18 k-points): from 7 s (bands at 1 k-point) to 53 s (bands at 70 k-points) on 16 vCPUs, summing to 2.8 min.", "BoltzTraP2, band interpolation and Boltzmann transport (68 atoms, 6 bands, 84 irreducible k-points): 3 s on 4 vCPUs (Intel Xeon).", "Together these used 45 vCPU-minutes."]}}